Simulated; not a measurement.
{"formula": "ErPd2Ge", "space_group": "Pnma", "property": "plasma frequency and Fermi velocity", "method": {"name": "r²SCAN", "program": "Our DFT code and BoltzTraP2 26.3.1", "known_error": "In our tests on 28 metals, its plasma frequencies missed the measured ones by 13% in the median and were mostly too high, most of all in the magnets Fe and FeSn, at 1.7 and 2.6 times the measured."}, "notes": ["BoltzTraP2 interpolated the bands from 880 irreducible k-points. The sums over the Fermi surface are at 300 K, without spin–orbit coupling. The plasma frequency is Drude's, unscreened. All electrons are taken to have one mean free path λ, which isn't calculated. Correlations that make electrons heavier are left out.", "The remaining notes are on the crystal's structure and ground state.", "Er is calculated as trivalent, with its 4f electrons held in the core, so their moment and levels are left out. Its PAW file is pslibrary's, regenerated with an added f projector that was set by agreement with VASP."], "structure": {"cell": {"a": 7.29, "b": 7.063, "c": 5.545}, "sites": [["Er", "4c", 0.0285, 0.25, 0.1472], ["Pd", "8d", 0.1835, 0.051, 0.5855], ["Ge", "4c", 0.3804, 0.25, 0.8548]], "relaxed_in": "r²SCAN", "starting_structure": "a calculated one from the Materials Project"}, "values": {"plasma_frequency_eV": 2.39, "rms_fermi_velocity_1e5_m_per_s": 3.68, "resistivity_times_mean_free_path_1e-16_ohm_m2": 34.2, "lowest_plasma_frequency_eV": 2.03, "highest_plasma_frequency_eV": 2.87, "resistivity_times_mean_free_path_along_best_axis_1e-16_ohm_m2": 24.4, "resistivity_times_mean_free_path_along_worst_axis_1e-16_ohm_m2": 46.9}, "ground_state": {"method": "r²SCAN", "program": "our DFT code", "energy_above_hull_meV_per_atom": 0, "magnetic_order_without_4f_moments": "none"}, "notes_on_the_results": {"notes": ["The plasma frequency is 2.87 eV along b, 2.20 along a and 2.03 along c, with a root mean square of 2.39. On their own k-mesh, these sums have 0.29 states per eV and atom at the Fermi level.", "The resistivity times λ is 24.4 × 10⁻¹⁶ Ω m² along b, 39.3 along a and 46.9 along c, with a harmonic mean of 34.2."]}, "run_times": {"this_property": ["Our DFT code, r²SCAN single point with band energies, 8 runs (16 atoms, 160 k-points): from 15 s (bands at 60 k-points) to 40 s (bands at 440 k-points) on 16 vCPUs (AMD EPYC), summing to 3.8 min.", "BoltzTraP2, band interpolation and Boltzmann transport, 4 runs (16 atoms): from 2 s (7 bands, 60 irreducible k-points) to 5 s (8 bands, 880 irreducible k-points) on 4 vCPUs (Intel Xeon), summing to 12 s.", "Together these used 61 vCPU-minutes."]}}